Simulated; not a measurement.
{"formula": "ErCd3", "space_group": "Cmcm", "property": "surface energy and work function", "of": {"face": "(0 0 1)", "termination": "ErCd3, with ErCd3 at 2.40 Å beneath it as cut"}, "method": {"name": "r²SCAN on a slab", "program": "our DFT code", "known_error": "In our r²SCAN tests, work functions were 0.2 eV too low on average and up to 0.7 (37 faces of 16 crystals), and five elements' mean surface energies within 21% of measurement; compounds' are untested."}, "notes": ["The surface stress is rough: in our test on one face of a metal, it went from 0.8 to 1.9 N/m with the mesh and the thickness.", "The cut breaks 15.8 Cd–Cd (2.97 to 3.14 Å), 15.8 Er–Cd (3.15 to 3.16 Å) and 2.6 Er–Er (3.74 Å) bonds per nm², for the two new faces together.", "The slab is bare and stoichiometric. A learned potential (PET-OMat) chose its cut and starting positions, from which r²SCAN relaxed it. A reconstruction may have been missed, and no other thickness was tried.", "The remaining notes are on the crystal's structure and ground state.", "Er is calculated as trivalent, with its 4f electrons held in the core, so their moment and levels are left out. Its PAW file is pslibrary's, regenerated with an added f projector that was set by agreement with VASP."], "structure": {"cell": {"a": 7.085, "b": 10.733, "c": 4.796}, "sites": [["Er", "4c", 0, 0.1338, 0.25], ["Cd", "4c", 0, 0.6763, 0.25], ["Cd", "8g", 0.215, 0.4053, 0.25]], "relaxed_in": "r²SCAN", "starting_structure": "a calculated one from the Materials Project", "slab": {"atoms": 24, "thickness_A": 14.4, "surface_cell": {"a": 6.43, "b": 6.43, "gamma": 113.1}}}, "values": {"surface_energy_J_per_m2": 0.93, "work_function_eV": 3.88, "tensile_surface_stress_averaged_over_directions_N_per_m": 1.9, "outer_atoms_move_out_from_slab_middle_A": {"Er": -0.06, "Cd": 0.13}}, "ground_state": {"method": "r²SCAN", "program": "our DFT code", "energy_above_hull_meV_per_atom": 0, "magnetic_order_without_4f_moments": "none"}, "run_times": {"this_property": ["The learned potential PET-OMat, first guess at the structure, which DFT may not use (8 atoms): 8 s on 4 vCPUs (AMD EPYC).", "The learned potential PET-OMat, screening and relaxations of candidate slabs, 3 runs (at most 112 atoms): from 27 s (1 face) to 2.3 min (12 faces) on 16 vCPUs (AMD EPYC), summing to 3.7 min.", "Our DFT code, r²SCAN relaxation in a fixed cell, 4 runs (24 atoms, cell with vacuum, 4 steps): from 35 s to 43 s (both of those: 48 k-points) on 16 vCPUs (AMD EPYC), summing to 2.5 min.", "Our DFT code, r²SCAN single point, 7 runs: from 15 s (8 atoms, 1,134 k-points) to 40 s (24 atoms, 96 k-points, cell with vacuum) on 16 vCPUs (AMD EPYC), summing to 3.4 min.", "Together these used 2.6 vCPU-hours.", "These runs were for 4 cuts of its faces together."]}}